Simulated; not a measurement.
{"formula": "Ca2MgBiSb", "space_group": "Cmc2_1", "property": "Raman spectrum", "method": {"name": "harmonic modes at Γ, from force constants by displacements in r²SCAN+rVV10, and Born charges and Raman tensors by perturbation theory in r²SCAN, with Placzek's formula for a powder's areas at 532 nm and 300 K, off resonance", "program": "The DFT code, with our own scripts for the modes, their symmetries and their areas", "known_error": "In our tests on 40 insulators, half of 110 measured Raman lines were met within 1.4%, and nine in ten within 7%; the line of largest area was the one that is measured strongest in 8 of 10 crystals (whose spectra we took from memory), and no efficiency was set against a measured one."}, "notes": ["Strongest means of largest area. Widths aren't calculated, and a narrow line may stand taller.", "Only a few kinds of bond are examined in naming a mode's motion, so it may also stretch others.", "The vibrations are calculated without spin–orbit coupling, which can shift them with such heavy atoms.", "Stability away from Γ wasn't calculated.", "The remaining notes are on the crystal's structure and ground state.", "The ground state's two gaps alone don't show whether spin–orbit coupling has inverted the bands.", "Without spin–orbit coupling, the gap in r²SCAN+rVV10 of a compound of Pb, Bi or Po can be far wider than the real one, as it is in PbTe and Bi₂Te₃.", "With spin–orbit coupling a gap in r²SCAN+rVV10 is usually too narrow, unless the bands are inverted, so it needn't be nearer the real one than the gap without."], "caution": "Some of these results are doubtful; see the notes after them.", "values": {"lines_allowed_by_symmetry": 27, "strongest_line_cm-1": 60, "strongest_line_percent_of_area": 37, "strongest_line_efficiency_1e-9_per_cm_per_sr": 4000, "total_efficiency_1e-9_per_cm_per_sr": 11000, "lines": [{"frequency_cm-1": 48, "symmetry": "B2", "area_percent_of_strongest": null, "kinetic_energy_and_motion": "Bi 95%"}, {"frequency_cm-1": 59, "symmetry": "A1", "area_percent_of_strongest": 12, "kinetic_energy_and_motion": "Bi 71%, Sb 17%"}, {"frequency_cm-1": 60, "symmetry": "A1", "area_percent_of_strongest": 100, "kinetic_energy_and_motion": "Bi 44%, Ca 39%, Sb 15%"}, {"frequency_cm-1": 63, "symmetry": "A2", "area_percent_of_strongest": 15, "kinetic_energy_and_motion": "Bi 86%"}, {"frequency_cm-1": 79, "symmetry": "A1", "area_percent_of_strongest": 9, "kinetic_energy_and_motion": "Ca 57%, Sb 34%"}, {"frequency_cm-1": 85, "symmetry": "B2", "area_percent_of_strongest": 2, "kinetic_energy_and_motion": "Ca 84%"}, {"frequency_cm-1": 86, "symmetry": "B1", "area_percent_of_strongest": 6, "kinetic_energy_and_motion": "Sb 50%, Bi 39%"}, {"frequency_cm-1": 97, "symmetry": "B2", "area_percent_of_strongest": "<1", "kinetic_energy_and_motion": "Sb 51%, Bi 30%"}, {"frequency_cm-1": 98, "symmetry": "A2", "area_percent_of_strongest": 3, "kinetic_energy_and_motion": "Sb 83%"}, {"frequency_cm-1": 102, "symmetry": "A1", "area_percent_of_strongest": 51, "kinetic_energy_and_motion": "Sb 69%, Bi 22%"}, {"frequency_cm-1": 115, "symmetry": "B2", "area_percent_of_strongest": 4, "kinetic_energy_and_motion": "Sb 79%"}, {"frequency_cm-1": 137, "symmetry": "B1", "area_percent_of_strongest": 2, "kinetic_energy_and_motion": "Ca 92%"}, {"frequency_cm-1": 142, "symmetry": "A2", "area_percent_of_strongest": "<1", "kinetic_energy_and_motion": "Ca 82%"}, {"frequency_cm-1": 143, "symmetry": "A1", "area_percent_of_strongest": 27, "kinetic_energy_and_motion": "Ca 84%"}, {"frequency_cm-1": 149, "symmetry": "B2", "area_percent_of_strongest": 3, "kinetic_energy_and_motion": "Ca 72%, Sb 16%"}, {"frequency_cm-1": 161, "symmetry": "A1", "area_percent_of_strongest": 9, "kinetic_energy_and_motion": "Ca 82%"}, {"frequency_cm-1": 161, "symmetry": "A2", "area_percent_of_strongest": "<1", "kinetic_energy_and_motion": "Ca 99%"}, {"frequency_cm-1": 172, "symmetry": "A1", "area_percent_of_strongest": 3, "kinetic_energy_and_motion": "Ca 68%, Mg 21%"}, {"frequency_cm-1": 173, "symmetry": "B2", "area_percent_of_strongest": 2, "kinetic_energy_and_motion": "Mg 60%, Ca 28%; stretches Mg–Sb"}, {"frequency_cm-1": 178, "symmetry": "B1", "area_percent_of_strongest": 2, "kinetic_energy_and_motion": "Ca 73%, Sb 22%"}, {"frequency_cm-1": 182, "symmetry": "A1", "area_percent_of_strongest": 12, "kinetic_energy_and_motion": "Mg 53%, Ca 29%, Sb 17%; stretches Mg–Sb"}, {"frequency_cm-1": 192, "symmetry": "B2", "area_percent_of_strongest": "<1", "kinetic_energy_and_motion": "Ca 99%"}, {"frequency_cm-1": 244, "symmetry": "B2", "area_percent_of_strongest": "<1", "kinetic_energy_and_motion": "Ca 52%, Mg 46%"}, {"frequency_cm-1": 253, "symmetry": "B2", "area_percent_of_strongest": 1, "kinetic_energy_and_motion": "Mg 69%, Ca 27%; stretches Mg–Sb and Mg–Bi"}, {"frequency_cm-1": 258, "symmetry": "A1", "area_percent_of_strongest": 3, "kinetic_energy_and_motion": "Mg 86%; stretches Mg–Sb and Mg–Bi"}, {"frequency_cm-1": 262, "symmetry": "A2", "area_percent_of_strongest": 3, "kinetic_energy_and_motion": "Mg 93%; stretches Mg–Bi"}, {"frequency_cm-1": 263, "symmetry": "B1", "area_percent_of_strongest": "<1", "kinetic_energy_and_motion": "Mg 89%; stretches Mg–Bi"}], "optical_modes_by_where_symmetry_allows_them": {"Raman": "5A2", "Raman and infrared": "9A1 + 4B1 + 9B2"}, "mean_electronic_permittivity": 10.32}, "structure": {"cell": {"a": 4.685, "b": 17.576, "c": 7.301}, "sites": [["Ca", "4a", 0, 0.0218, 0], ["Ca", "4a", 0, 0.1953, 0.3023], ["Mg", "4a", 0, 0.4012, 0.1681], ["Bi", "4a", 0, 0.1784, 0.777], ["Sb", "4a", 0, 0.4356, 0.7814]], "relaxed_in": "r²SCAN+rVV10", "starting_structure": "a calculated one from the Open Quantum Materials Database"}, "ground_state": {"method": "r²SCAN+rVV10", "program": "dft", "energy_above_hull_meV_per_atom": 0, "magnetic_order": "none"}, "notes_on_the_results": {"notes": ["Its lines under 50 cm⁻¹ aren't counted among the strongest, in the shares or in the efficiencies. They lie close to the laser's own line, and their areas go nearly as the inverse square of an unsure frequency. As calculated, and in percent of the strongest line above 50 cm⁻¹, the area is 2 at 48 cm⁻¹.", "In the vibration at 60 cm⁻¹, with the largest move of an atom taken as 0.1 Å, the first-order changes of length include +0.02 Å for Mg–Sb (2.89 to 2.99 Å long) and −0.01 to +0.15 Å for Ca–Bi (3.20 to 3.48 Å long, and changing most at 3.48).", "For the three strongest lines above 50 cm⁻¹, the sites with at least 15% of the kinetic energy are: Bi (44%), Ca2 (32%) and Sb (15%) in the A1 line at 60 cm⁻¹; Sb (69%) and Bi (22%) in the A1 line at 102 cm⁻¹; Ca1 (69%) in the A1 line at 143 cm⁻¹. An element's sites are numbered in the structure's order.", "With a least direct gap of only 0.90 eV in r²SCAN+rVV10, the Raman strengths are rough, and in our test a gap of 1.2 eV gave ZnO the wrong strongest line. They grow fast as a gap narrows, so any error in the gap shows in them, and a laser of 2.33 eV that is near the real gap, or above it, gives other strengths, by resonance.", "Polar modes are given at their transverse frequencies, with only the Raman area that is scattered within about 15 cm⁻¹ of those. Their longitudinal and oblique waves scatter at other frequencies, up to 273 cm⁻¹, and are left out of the lines, the total and the shares."]}, "run_times": {"this_property": ["r²SCAN+rVV10 finite-difference Γ-point phonons with their ground state (10 atoms, 120 k-points): 1.8 min on 16 vCPUs (AMD EPYC).", "r²SCAN DFPT permittivity and Born charges with their ground state (10 atoms, 120 k-points, 360-point k-mesh for the density and further k-points of its own for the field's response): 82 s on 16 vCPUs (AMD EPYC).", "r²SCAN DFPT Raman tensors and χ⁽²⁾ with their ground state (10 atoms, 36 k-points, 576-point k-mesh for the density and further k-points of its own for the field's response): 17 min on 16 vCPUs (AMD EPYC).", "Together these used 5.5 vCPU-hours."]}}